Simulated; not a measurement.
{"formula": "PbMoO4", "space_group": "I4_1/a", "property": "the electronic and static permittivities, Born charges and optical vibrations at Γ", "method": {"name": "the dielectric response, starting from the crystal as relaxed in HSE06+D3", "program": "our DFT code", "run_in": "HSE06+D3", "by_quantity": ["birefringence: HSE06+D3, of the electrons alone, at long wavelengths; in size", "refractive index: HSE06+D3, of the electrons alone, at long wavelengths"], "in_general": "Perturbation theory gives the electronic permittivity and, except in most magnets, the Born charges. Where it can't take the ground state's functional, another stands in. Harmonic vibrations give the ions' part. Against measurements, r²SCAN's electronic permittivity was typically 5% off (HSE06's 2%), at worst 31% high or 66% low, and the top frequency 3%. Across 120 crystals, r²SCAN's static permittivity was typically 4% off below 20, and 21% above. Our DFT code gives the electrons' response and force constants. A repeat uses VASP. Our own scripts take slopes where runs give only forces or Berry phases, impose symmetry and sum rules, find the modes, and apply Gonze and Lee's formulas.", "caveats": ["Our DFT code calculated the response to a field and the vibrations at Γ by perturbation theory in HSE06+D3, for the relaxed crystal. The force constants come from a coarser k-mesh than usual, and are corrected by the change that r²SCAN shows between the two. The field's k-mesh was a little too coarse. So the response is corrected by two thirds of the change that r²SCAN shows from that mesh to a converged one, since HSE06's electronic permittivity changed by about that share in our tests."]}, "caution": "Some of these results are doubtful; see the notes after them.", "structure": {"origin_choice": 2, "cell": {"a": 5.41, "c": 11.978}, "sites": [["Pb", "4a", 0, 0.25, 0.125], ["Mo", "4b", 0, 0.25, 0.625], ["O", "16f", 0.1383, 0.0168, 0.7061]], "relaxed_in": "HSE06+D3", "starting_structure": "a measured one from the Crystallography Open Database"}, "values": {"electronic_permittivity": 4.66, "static_permittivity": 26.4, "refractive_index": 2.159, "birefringence": 0.079, "lowest_optical_vibration_at_Γ_in_cm⁻¹": 64, "highest_vibration_at_Γ_without_the_longitudinal_shift_in_cm⁻¹": 925, "highest_vibration_at_Γ_with_the_longitudinal_shift_in_cm⁻¹": 930}, "notes_on_the_results": {"notes": ["Our DFT code calculated the response to a field and the vibrations at Γ by perturbation theory in HSE06+D3, for the relaxed crystal. The force constants come from a coarser k-mesh than usual, and are corrected by the change that r²SCAN shows between the two. The field's k-mesh was a little too coarse. So the response is corrected by two thirds of the change that r²SCAN shows from that mesh to a converged one, since HSE06's electronic permittivity changed by about that share in our tests. Uncorrected, its mean is 4.57.", "Electronic permittivity ε∞, with the ions held: 4.77 in the plane of a and b and 4.43 along c, with a mean of 4.66. Well below the gap and above the vibrations, the mean gives a refractive index of 2.159, and the birefringence is 0.079, with the lower index for a field along c.", "Born charges in e, as means over directions: Pb +3.93, Mo +5.13, O −2.26 (principal values −4.30, −1.62 and −0.88).", "Static permittivity, with the ions free and the cell held: 25.8 in the plane of a and b and 27.4 along c, with a mean of 26.4. Of the 21.7 that the ions add to the mean, 12.0 comes from the vibration at 87 cm⁻¹ (kinetic energy 37% Pb, 33% O and 30% Mo) and 6.74 from that at 71 cm⁻¹ (43% Pb, 35% Mo and 22% O). The polar vibrations' mean frequency, weighted by what each adds and taken over inverse squares, is 86 cm⁻¹.", "Optical vibrations at Γ, without the longitudinal shift, run from 64 to 925 cm⁻¹, and number 33. The lowest one's kinetic energy is 97% Pb, and the highest one's 100% O. With the field that a long polar wave brings, the highest frequency in any direction is 930 cm⁻¹, and that vibration's kinetic energy is 79% O and 21% Mo."], "on_the_method": {"caveats": ["D3's coefficients change steeply with this crystal's size, which may have given it a false cell, energy, modulus or magnetic order."]}}, "run_times": {"this_calculation": ["Our DFT code, HSE06+D3 DFPT Γ-point phonons with their ground state (12 atoms, 32 k-points): 5.8 min on 16 vCPUs (Intel Xeon).", "Our DFT code, r²SCAN DFPT Γ-point phonons with their ground state, 2 runs (12 atoms): 2.2 min (32 k-points) and 4.2 min (75 k-points) on 16 vCPUs (Intel Xeon).", "Our DFT code, HSE06 single point (12 atoms, 16 k-points): 18 s on 16 vCPUs (Intel Xeon).", "Our DFT code, HSE06 DFPT permittivity and Born charges with their ground state (12 atoms, 16 k-points): 5.7 min on 16 vCPUs (Intel Xeon).", "Our DFT code, r²SCAN DFPT permittivity and Born charges with their ground state (12 atoms, 16 k-points): 31 s on 4 vCPUs (AMD EPYC).", "Our DFT code, r²SCAN DFPT permittivity and Born charges with their ground state (12 atoms, 75 k-points, 144-point k-mesh for the field's response in a reduced basis): 2.4 min on 16 vCPUs (Intel Xeon).", "Together these used 5.5 vCPU-hours."]}}